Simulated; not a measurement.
{"formula": "Bi4V2O11", "space_group": "Cm", "property": "point defect", "of": {"defect": "interstitial O"}, "method": {"name": "r²SCAN supercell at one k-point, searched from several starting structures in PBEsol, corrected for its size, and set against HSE06's band edges", "program": "VASP 6.6.1, with our DFT code for the band edges and the permittivity, and pydefect 0.10.1 for the correction", "known_error": "This sort of defect wasn't checked systematically, but donors' levels deeper than 0.1 eV were 0.4 eV from measured ones on average, and anion vacancies' 0.6 eV; formation energies were 0.5 eV off for Schottky and Frenkel pairs, nearly all in halides, and a like calculation of neutral oxygen vacancies was 0.8 eV off."}, "notes": ["Charges from +4 to −2 were calculated, in a supercell of 68 atoms whose images lie 9.9 Å apart. There, at one mean-value k-point, away from Γ, VASP relaxed 23 defect structures with PBEsol, and then, with r²SCAN, the best at each charge that the defect held. A relaxation stops, often at its first step in the second functional, once it is predicted to gain under 4 meV more in the first or 8 meV in the second, and that gain is counted. One that runs out of steps may have up to 50 meV left. The size correction (after Kumagai and Oba) uses a static permittivity of 29 to 44 by axis.", "The band edges are HSE06's, by our DFT code, 3.7 eV apart. Aligned by the mean electrostatic potential, HSE06's valence-band top lies 0.49 eV below r²SCAN's, and its conduction-band bottom 0.40 eV above r²SCAN's, whose gap is 2.80 eV with the supercell's settings. These values leave out spin–orbit coupling, which narrows the ground state's gap by 0.18 eV. Unless it is said below, a deep level stays put while those edges move, so its depth changes by that edge's shift.", "Each charge's spin was chosen at a k-point that splits degenerate levels, and in PBEsol unless another came close there, so a higher one may be the true one. Only its likeliest places were calculated, so a lower one may have been missed. Only the nearest neighbours are listed, so longer bonds may be left out.", "The remaining notes are on the crystal's structure and ground state.", "With spin–orbit coupling a gap in r²SCAN is usually too narrow, so it needn't be nearer the real one than the gap without."], "caution": "Some of these results are doubtful; see the notes after them.", "values": {"stable_charges": null, "transition_levels": null, "formation_energy_with_fermi_level_at_valence_band_top_eV": null, "formation_energy_with_fermi_level_in_mid_gap_eV": null}, "structure": {"cell": {"a": 5.68, "b": 15.153, "c": 5.63, "beta": 92.21}, "sites": [["Bi", "4b", 0, 0.1612, 0], ["Bi", "4b", 0.0706, 0.3238, 0.4774], ["V", "2a", 0.0725, 0, 0.5125], ["V", "2a", 0.502, 0, 0.9422], ["O", "2a", 0.2795, 0, 0.119], ["O", "2a", 0.3731, 0, 0.6435], ["O", "2a", 0.9185, 0, 0.7546], ["O", "4b", 0.132, 0.3988, -0.0022], ["O", "4b", 0.3007, 0.2471, 0.2246], ["O", "4b", 0.3202, 0.2501, 0.7071], ["O", "4b", 0.4914, 0.4023, 0.3817]], "relaxed_in": "r²SCAN", "starting_structure": "a calculated one from the Alexandria database"}, "ground_state": {"method": "r²SCAN", "program": "our DFT code", "energy_above_hull_meV_per_atom": 17, "magnetic_order": "none"}, "notes_on_the_results": {"notes": ["The defect's levels aren't settled, since at a charge of +4 the whole cell rearranged. Started from the same rearrangement, the perfect supercell falls by 0.56 eV in PBEsol, so at the search's rough settings the crystal itself isn't stable.", "The study goes on without counting those runs of the defect, so none of the numbers below is settled. As the Fermi level rises through the gap, the defect's charge goes from +4 to +3, then +1, then 0, then −2. (+4/+3) lies 0.29 eV above the valence-band top and 3.41 eV below the conduction-band bottom. (+3/+1) lies 0.76 eV above the valence-band top and 2.93 eV below the conduction-band bottom. It takes more than one electron at once, but there the charge +2 lies 0.09 eV higher, so near that a negative U isn't shown. (+1/0) lies 0.78 eV above the valence-band top and 2.91 eV below the conduction-band bottom. (0/−2) isn't settled: at a charge of −1, the search for a trapped hole found only one that has at most a quarter of its orbital on any one atom, and whose depth this method can't give. Such a carrier can still be a small polaron that one atom shares with its neighbours. By r²SCAN or r²SCAN+rVV10, with the self-interaction taken out, most that we examined had over two thirds of their orbital on seven atoms. Whatever that state's energy, the charges 0 and −2 cross 1.19 eV above the valence-band top and 2.50 eV below the conduction-band bottom. The charge of 0 may not be stable at all, since the state at a charge of −1 may lie lower.", "At a charge of −2, it has 2 V at 1.72 to 2.03 Å. At a charge of 0, it has 1 O at 1.45 Å, and 2 O atoms have moved 0.8 Å off their sites. At a charge of +1, with one unpaired electron and 57% of the atoms' spin on two O, it has 1 O at 1.38 Å, and 2 O atoms have moved 0.8 Å off their sites. At a charge of +3, with one unpaired electron and 82% of the atoms' spin on three O, it has 2 O at 1.34 to 1.39 Å, and one Bi atom has moved 1.1 Å away from it. At a charge of +4, it has 2 O at 1.35 to 1.39 Å, and one Bi atom has moved 1.0 Å away from it.", "Formation energy, not settled: 0.68 eV with the Fermi level in mid-gap (−0.61 eV at the valence-band top and −3.02 eV at the conduction-band bottom), under the conditions of growth that favour the defect most, with a chemical potential, counted from the element at 0 K, of −1.10 eV for O, in equilibrium with O₂ gas at 1000 K and 1 bar. Under the conditions that favour it least, it costs 0.60 eV more. Where the energy is below zero, the defect would form until it had moved the Fermi level. These energies put the crystal 7 meV per atom above its competing phases of other formulas, which is within the functional's error, so it is taken as level with them, which narrows the chemical potentials' range or fixes them.", "At a charge of +3 the defect can capture an electron from the conduction-band bottom, which frees 2.84 eV. Its luminescence isn't settled, since its levels aren't, so these numbers are only for information. The atoms then move, by 5.0 amu^½ Å in mass-weighted distance, and give 0.87 eV to phonons, so the emission peaks at 1.98 eV. Of that relaxation, 0.26 eV is the correction for the cell's size, mostly for the ions' polarisation beyond it. The motion and its forces are only those within the cell. By the forces that set off that motion, the phonons' mean energy is 78 meV, and so the Huang–Rhys factor is 11. That makes the band 0.61 eV wide at half its height in the cold, and 0.64 eV at 300 K. The two states' parabolas cross 1.1 eV up, which is the classical barrier to capture without light. Any error in HSE06's gap passes into these energies. This capture is at the level (+3/+2), 0.85 eV above the valence-band top and 2.84 eV below the conduction-band bottom. That isn't among the levels above, since the state at a charge of +2 misses being stable by 0.09 eV where it comes nearest. In that state, it has 2 O at 1.44 to 1.49 Å, and one Bi atom has moved 0.9 Å away from it.", "At a charge of +4, +2, 0 and −2 at least one starting structure didn't settle, or rearranged the whole cell, and is left out. That near the valence-band top, and at so high a charge, (+4/+3) may not lie in the gap at all, given the error of the correction for the cell's size.", "These further numbers aren't settled. A state at a charge of −1 isn't counted, since a carrier might trap itself more deeply. Another state at a charge of +4 isn't counted, since the whole cell rearranged. If they are counted, then by r²SCAN's own states, at +4, +3, +2, +1, 0, −1 and −2, the metastable (−1/−2) lies 0.22 eV above the valence-band top, and (+4/0) lies 0.87 eV above the valence-band top. A carrier in a wide orbital is counted from its band edge there, and moves with it from r²SCAN to HSE06. The energy of a hole in a wide orbital depends on the cell. At its one k-point, the perfect crystal's highest filled level lies 0.11 eV below the valence-band top. A rearranged cell's energy may include the 0.56 eV that the perfect supercell gains too. At a charge of −1 the search for a trapped hole found one that is bound by 0.72 eV, but only 20% of it lies on its leading atom. The distortion that traps the hole costs 0.84 eV, so that its light would peak at 2.13 eV.", "The remaining notes are on the crystal's structure and ground state.", "The crystal's relaxation moved far from the starting structure.", "Such an estimate is often off by about 10 meV per atom. The estimate rests on a structure that a learned potential relaxed, and DFT didn't.", "Another structure of this formula, one from the Materials Project in space group P2_1/c, lies 11 meV per atom below the crystal.", "Without spin–orbit coupling, a wide gap in r²SCAN of an oxide of Bi is typically within about 10% of the measured edge of absorption."]}, "run_times": {"this_property": ["Our DFT code, r²SCAN single point (17 atoms, 36 k-points): 12 s on 4 vCPUs (AMD EPYC).", "Our DFT code, HSE06 single point with band energies (17 atoms, 36 k-points, bands at 4 k-points): 94 s on 16 vCPUs (AMD EPYC).", "Our DFT code, r²SCAN single point with band energies (17 atoms, 90 k-points, bands at 4 k-points): 34 s on 4 vCPUs (AMD EPYC).", "Our DFT code, r²SCAN DFPT Γ-point phonons, permittivity and Born charges with their ground state (17 atoms, 75 k-points, further k-points of its own for the field's response): 86 s on 16 vCPUs (AMD EPYC).", "pydefect, finite-size charge corrections, 37 runs: 1 to 4 s each on 4 vCPUs (AMD EPYC), summing to 88 s.", "Its runs, timed or not, include those on the perfect crystal, and any on an element, but not those behind its hull of competing phases."]}}